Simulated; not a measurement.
{"formula": "YRh4B4", "space_group": "P4_2/nmc", "property": "surface energy and work function", "of": {"face": "(0 0 1)", "terminations": ["Y, with Rh2B2 at 1.10 Å beneath it as cut", "Rh2B2, with Rh2B2 at 1.52 Å beneath it as cut"]}, "method": {"name": "r²SCAN on a slab", "program": "dft", "known_error": "In our r²SCAN tests, work functions were 0.2 eV too low on average and up to 0.7 (37 faces of 16 crystals), and five elements' mean surface energies within 21% of measurement; compounds' are untested."}, "notes": ["The surface stress is rough: in our test on one face of a metal, it went from 0.8 to 1.9 N/m with the mesh and the thickness.", "The cut breaks 21.3 Y–B (3.02 to 3.13 Å), 21.3 Y–Rh (2.94 to 3.16 Å), 14.2 Rh–B (2.23 Å) and 14.2 Rh–Rh (2.85 Å) bonds per nm², for the two new faces together.", "The slab's two sides differ, so its energy and stress are their means, and any pair of numbers is in the order of the terminations.", "The slab is bare and stoichiometric. A learned potential (PET-OMat) chose its cut and starting positions, from which r²SCAN relaxed it, with its middle held. A reconstruction may have been missed, and no other thickness was tried.", "The remaining notes are on the crystal's structure and ground state.", "A real form can lie above another if it is made at high pressure or temperature. DFT can also misrank two forms, as r²SCAN puts rutile above anatase, and hcp Co above bcc."], "caution": "The crystal's structure or ground state is in some doubt; see the notes after the results.", "values": {"mean_surface_energy_J_per_m2": 1.75, "work_function_eV": [2.52, 4.81], "mean_tensile_surface_stress_averaged_over_directions_N_per_m": 1.2, "outer_atoms_move_out_from_slab_middle_A": [{"Y": -0.21}, {"B": -0.23, "Rh": -0.16}]}, "structure": {"origin_choice": 2, "cell": {"a": 5.309, "c": 7.416}, "sites": [["Y", "2a", 0.75, 0.25, 0.75], ["Rh", "8g", 0.25, 0.5016, 0.6047], ["B", "8g", 0.25, 0.0799, 0.9003]], "relaxed_in": "r²SCAN", "starting_structure": "a measured one from the Crystallography Open Database", "slab": {"atoms": 36, "thickness_A": 14.8, "surface_cell": {"a": 5.31, "b": 5.31, "gamma": 90.0}}}, "ground_state": {"method": "r²SCAN", "program": "dft", "energy_above_hull_meV_per_atom": 19, "magnetic_order": "none"}, "notes_on_the_results": {"notes": ["Another cut of this face gives 1.78 J/m².", "The remaining notes are on the crystal's structure and ground state.", "Another structure of this formula, one built by analogy with a form of YIr₄B₄, in space group P4_2/n, lies 13 meV per atom below the crystal."]}, "run_times": {"this_property": ["The learned potential PET-OMat, first guess at the structure, which DFT may not use (18 atoms): 10 s on 4 vCPUs (AMD EPYC).", "The learned potential PET-OMat, screening and relaxations of candidate slabs, 4 runs: from 86 s (at most 112 atoms, 1 face) to 4.5 min (at most 112 atoms, 12 faces) on 16 vCPUs (AMD EPYC), summing to 10 min.", "r²SCAN relaxation in a fixed cell, 6 runs (cell with vacuum): from 38 s (36 atoms, 35 k-points, 7 steps) to 74 s (72 atoms, 21 k-points, 6 steps) on 16 vCPUs (AMD EPYC), summing to 5.1 min.", "r²SCAN single point, 11 runs: from 13 s (18 atoms, 1,089 k-points) to 83 s (72 atoms, 44 k-points, cell with vacuum) on 16 vCPUs (AMD EPYC), summing to 8.3 min.", "Together these used 6.3 vCPU-hours.", "These runs were for 6 cuts of its faces together."]}}